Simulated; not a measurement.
{"formula": "HgTe", "space_group": "Fm-3m", "property": "surface energy and work function", "of": {"face": "(2 1 0)", "termination": "HgTe, with HgTe at 1.35 Å beneath it as cut"}, "method": {"name": "r²SCAN+rVV10 on a slab", "program": "dft", "known_error": "In our r²SCAN tests, work functions were 0.2 eV too low on average and up to 0.7 (37 faces of 16 crystals), and five elements' mean surface energies within 21% of measurement; compounds' are untested."}, "notes": ["The surface stress is rough: in our test on one face of a metal, it went from 0.8 to 1.9 N/m with the mesh and the thickness.", "The cut breaks 14.7 Hg–Te (3.02 Å) bonds per nm², for the two new faces together.", "The slab is bare and stoichiometric. A learned potential (PET-OMat) chose its cut and starting positions, from which r²SCAN+rVV10 relaxed it. A reconstruction may have been missed, and no other thickness was tried.", "The values leave out spin–orbit coupling.", "The remaining notes are on the crystal's structure and ground state.", "A real form can lie above another if it is made at high pressure or temperature. DFT can also misrank two forms, as r²SCAN puts rutile above anatase, and hcp Co above bcc."], "caution": "The crystal's structure or ground state is in some doubt; see the notes after the results.", "values": {"surface_energy_J_per_m2": 0.45, "work_function_eV": 4.88, "tensile_surface_stress_averaged_over_directions_N_per_m": 0.1, "outer_atoms_move_out_from_slab_middle_A": {"Te": 0.06, "Hg": -0.24}}, "measured": ["Measured on HgTe (F-43m): work function 5.9 eV."], "structure": {"cell": {"a": 6.045}, "sites": [["Hg", "4a", 0, 0, 0], ["Te", "4b", 0.5, 0.5, 0.5]], "relaxed_in": "r²SCAN+rVV10", "starting_structure": "a calculated one from the Materials Project", "slab": {"atoms": 24, "thickness_A": 16.2, "surface_cell": {"a": 6.04, "b": 7.4, "gamma": 65.9}}}, "ground_state": {"method": "r²SCAN+rVV10", "program": "dft", "energy_above_hull_meV_per_atom": 94, "magnetic_order": "none"}, "notes_on_the_results": {"notes": ["Another cut of this face gives 0.48 J/m².", "The remaining notes are on the crystal's structure and ground state.", "The crystal's relaxation moved far from the starting structure.", "The crystal's relaxation began in space group Cmcm with 4 atoms in the primitive cell, and ended within 0.03 Å of the higher symmetry of space group Fm-3m.", "The crystal lies 94 meV per atom above another structure of this formula, a measured one (COD 1537778) in space group F-43m."]}, "run_times": {"this_property": ["The learned potential PET-OMat, first guess at the structure, which DFT may not use (2 atoms): 11 s on 4 vCPUs (AMD EPYC).", "The learned potential PET-OMat, screening and relaxations of candidate slabs, 4 runs (at most 112 atoms): from 34 s (1 face) to 2.1 min (8 faces) on 16 vCPUs (AMD EPYC), summing to 5.6 min.", "r²SCAN+rVV10 relaxation in a fixed cell, 5 runs (cell with vacuum): from 13 s (10 atoms, 81 k-points, 5 steps) to 85 s (48 atoms, 18 k-points, 6 steps) on 16 vCPUs (AMD EPYC), summing to 3.4 min.", "r²SCAN+rVV10 single point, 5 runs: from 19 s (14 atoms, 117 k-points, cell with vacuum) to 56 s (48 atoms, 36 k-points, cell with vacuum) on 16 vCPUs (AMD EPYC), summing to 2.9 min.", "r²SCAN+rVV10 single point, 5 runs: from 24 s (10 atoms, 169 k-points, cell with vacuum) to 72 s (4 atoms, 1,953 k-points) on 4 vCPUs (AMD EPYC), summing to 3.9 min.", "Together these used 3.5 vCPU-hours.", "These runs were for 5 cuts of its faces together."]}}